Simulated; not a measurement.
{"formula": "SrLaI4", "space_group": "C2/c", "property": "band gap", "method": {"name": "HSE06, without phonons or spin–orbit coupling, but for the values that name the coupling", "program": "dft", "known_error": "In our tests HSE06 closed several narrow gaps, of up to 0.3 eV, and an optical one of 0.75 eV. A zero can also be false where the real crystal has a lower symmetry."}, "notes": ["The calculation keeps the crystal's symmetry, so it could miss a gap that needs orbitals or charges to order, or atoms to pair."], "caution": "The crystal's structure or ground state is in some doubt; see the notes after the results.", "values": {"band_gap_eV": 0.0, "band_gap_with_spin_orbit_eV": 0.0}, "structure": {"cell": {"a": 10.236, "b": 14.862, "c": 7.437, "beta": 124.59}, "sites": [["Sr", "4e", 0, 0.1357, 0.25], ["La", "4e", 0, 0.5001, 0.25], ["I", "8f", 0.1234, 0.321, 0.5925], ["I", "8f", 0.1936, 0.0626, 0.7631]], "relaxed_in": "r²SCAN+rVV10", "starting_structure": "a measured one from the Crystallography Open Database"}, "ground_state": {"method": "r²SCAN+rVV10", "program": "dft", "energy_above_hull_meV_per_atom": 0, "band_gap_eV": 0.0, "band_gap_with_spin_orbit_eV": 0.0, "magnetic_order": "none"}, "notes_on_the_results": {"notes": ["The valence and conduction bands overlap, by at least 0.08 eV.", "When HSE06 is made self-consistent with spin–orbit coupling, any gap is still under 0.05 eV.", "The remaining notes are on the crystal's structure and ground state.", "The ground state's bands, in r²SCAN+rVV10, touch or overlap only slightly, and that functional can close a real gap."]}, "run_times": {"this_property": ["HSE06 single point with band energies (12 atoms, 36 k-points, bands at 4 k-points): 4.0 min on 32 vCPUs (AMD EPYC).", "HSE06+SOC single point with band energies (12 atoms, 36 k-points, bands at 2 k-points): 56 min on 32 vCPUs (AMD EPYC).", "Together these used 32 vCPU-hours."]}}